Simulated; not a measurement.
{"formula": "PbHfI6", "space_group": "C2/m", "property": "one free layer's structure and bands, and the energy to peel it off the crystal", "method": {"name": "r²SCAN+rVV10, with HSE06 for the gap that is marked so", "program": "dft", "known_error": "In our tests its exfoliation energies lay within the wide scatter of measurements for three crystals and 35% under the one measurement for a fourth, the gaps of 11 monolayers were on average a fifth narrower than tunnelling spectra give on a substrate (which itself narrows them), and the ionisation energies of three dichalcogenides were within 0.15 eV of the usual values on a substrate, so that with the narrow gaps their affinities came out 0.4 to 0.6 eV too large, while wide-gap BN's ionisation energy was 1.5 eV too small. Those tests were all without HSE06."}, "notes": ["Here k is in the reciprocal vectors of the layer's cell.", "The layer's other figures leave out spin–orbit coupling.", "The shortest contact between the crystal's layers is I–I.", "The layer was relaxed with about 14 Å of vacuum between its images, keeping its symmetry, and wasn't tested for distortions or unstable vibrations. Its cell is converged to about 0.3% by its stress, with any steps made between relaxations in fixed cells.", "The space group and the ground state are the bulk crystal's, as are the sizes of the errors in the later notes, though their warnings about the method hold for the layer too.", "The remaining notes are on the crystal's structure and ground state.", "The gap of a halide in r²SCAN+rVV10 is typically 25 to 35% too narrow, by our tests.", "With spin–orbit coupling a gap in r²SCAN+rVV10 is usually too narrow, so it needn't be nearer the real one than the gap without."], "caution": "Some of these results are doubtful; see the notes after them.", "structure": {"free_layer": {"layer_group_in_its_standard_setting": "cmmm", "cell": {"a": 7.467, "b": 7.467, "gamma": 107.78}, "columns": ["element", "x", "y", "height_Å"], "atoms": [["Pb", 0.0, 0.0, 0.0], ["Hf", 0.5, 0.5, 0.0], ["I", 0.2754, 0.2754, -2.062], ["I", 0.7246, 0.7246, -2.062], ["I", 0.266, 0.734, 0.0], ["I", 0.734, 0.266, 0.0], ["I", 0.2754, 0.2754, 2.062], ["I", 0.7246, 0.7246, 2.062]], "relaxed_in": "r²SCAN+rVV10"}, "bulk_crystal": {"cell": {"a": 7.511, "b": 12.485, "c": 7.403, "beta": 107.93}, "sites": [["Pb", "2a", 0, 0, 0], ["Hf", "2d", 0, 0.5, 0.5], ["I", "4i", 0.2553, 0, 0.7228], ["I", "8j", 0.2164, 0.3347, 0.7333]], "relaxed_in": "r²SCAN+rVV10", "starting_structure": "a calculated one from the Alexandria database"}}, "values": {"exfoliation_energy_meV_per_Å2": 13.3, "exfoliation_energy_meV_per_atom": 88, "layer_band_gap_eV": 2.41, "layer_gap_is_direct": true, "layer_valence_top_at": "k = (0.5, 0)", "layer_conduction_bottom_at": "k = (0.5, 0)", "layer_band_gap_hse06_eV": 2.9, "layer_band_gap_with_spin_orbit_eV": 1.98, "layer_ionisation_energy_eV": 6.4, "layer_electron_affinity_eV": 4.0, "layer_magnetic_order": "none", "layer_thickness_between_outermost_nuclei_Å": 4.12, "layer_strain_when_freed_percent": {"least": -0.6, "greatest": 1.0}, "layer_spacing_in_the_crystal_Å": 6.24, "shortest_contact_between_layers_Å": 4.19}, "ground_state": {"method": "r²SCAN+rVV10", "program": "dft", "energy_above_hull_meV_per_atom": 41, "magnetic_order": "none"}, "notes_on_the_results": {"notes": ["Where the edges lie is less sure than the gap, since other valleys may come close.", "In HSE06, by the DFT code, at the same positions and without spin–orbit coupling, the layer's gap is 2.90 eV, direct or nearly so. The crystal's gap in HSE06 is 2.74 eV.", "In the DFT code's r²SCAN+rVV10, the layer's gap is 1.98 eV with spin–orbit coupling and 2.41 eV without."]}, "run_times": {"this_property": ["r²SCAN+rVV10 single point, 8 runs (8 atoms): from 11 s (9 k-points, cell with vacuum) to 24 s (45 k-points) on 4 vCPUs (Intel Xeon), summing to 2.4 min.", "r²SCAN+rVV10 relaxation in a fixed cell, 5 runs (8 atoms, 9 k-points, cell with vacuum): from 20 s (4 steps) to 53 s (5 steps) on 4 vCPUs (Intel Xeon), summing to 2.7 min.", "r²SCAN+rVV10 single point with band energies, 2 runs (8 atoms, 9 k-points, bands at 21 k-points, cell with vacuum): 7 to 18 s each on 16 vCPUs.", "r²SCAN+rVV10 single point with band energies, 2 runs (8 atoms, 9 k-points, bands at 11 k-points, cell with vacuum): 21 to 36 s each on 4 vCPUs (Intel Xeon).", "HSE06 single point with band energies (8 atoms, 9 k-points, bands at 6 k-points, cell with vacuum): 30 s on 32 vCPUs (Intel Xeon).", "HSE06 single point with band energies (8 atoms, 30 k-points, bands at 6 k-points): 31 s on 16 vCPUs (Intel Xeon).", "r²SCAN+rVV10+SOC single point with band energies, 2 runs (8 atoms, 8 k-points, cell with vacuum): 27 s (bands at 9 k-points) and 27 s (with a search for the band edges over many further k-points) on 16 vCPUs (Intel Xeon).", "Together these used 69 vCPU-minutes."]}}